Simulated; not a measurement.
{"formula": "Ca2AgGa6Sn", "space_group": "P-4m2", "property": "Bader charges", "method": {"name": "r²SCAN, with Bader's analysis of the density", "program": "our DFT code", "known_error": "In our tests on over 100 crystals, our DFT code's and VASP's mean charges of an element differed by 0.01 e in the median, and by about 0.3 e at most, in perchlorates, where our DFT code's match a calculation with all the electrons."}, "notes": ["Sites are numbered by element in the order of the structure's list, and are given only where an element's atoms differ by 0.05 e or more.", "A Bader charge is not an oxidation state: in a salt it's usually smaller, and in an alloy it also counts how the atoms share the space.", "Our own script averages the atoms' charges, and gives any maximum of the density on a bond between two like atoms of a non-metal or metalloid to those atoms.", "Electrons between the atoms, as in an electride, count as an atom's unless the density has a maximum there.", "The values leave out spin–orbit coupling.", "The remaining notes are on the crystal's structure and ground state.", "r²SCAN puts grey tin, the reference for Sn, about 0.1 eV per atom too far below white tin, the metal (against the real difference in Mehl et al., arXiv:2010.07168). So a metal's formation energy can be about 0.1 eV too high for each Sn atom, as our fit to measured intermetallics also finds, with a wide scatter. That changes its energy above the hull only where elemental Sn is a competing phase."], "values": {"mean_charges_e": {"Ca": 1.41, "Ag": -0.49, "Ga": -0.36, "Sn": -0.15}, "charges_of_unlike_sites_e": {"Ga1": -0.25, "Ga2": -0.24, "Ga3": -0.47, "Ga4": -0.38}, "mean_basin_volumes_Å3": {"Ca": 15.1, "Ag": 23.0, "Ga": 21.5, "Sn": 25.9}}, "structure": {"cell": {"a": 4.355, "c": 10.964}, "sites": [["Ca", "2g", 0, 0.5, 0.2618], ["Ag", "1a", 0, 0, 0], ["Ga", "1c", 0.5, 0.5, 0.5], ["Ga", "1d", 0, 0, 0.5], ["Ga", "2g", 0, 0.5, 0.6291], ["Ga", "2g", 0, 0.5, 0.8513], ["Sn", "1b", 0.5, 0.5, 0]], "relaxed_in": "r²SCAN", "starting_structure": "a calculated one, made by putting other elements into a structure from the Materials Project or the Crystallography Open Database and relaxing it with the learned potential PET-OMat"}, "ground_state": {"method": "r²SCAN", "program": "our DFT code", "energy_above_hull_meV_per_atom": 28, "magnetic_order": "none"}, "run_times": {"this_property": ["Our DFT code, r²SCAN single point with Bader charges (10 atoms, 432 k-points): 43 s on 4 vCPUs (AMD EPYC)."]}}